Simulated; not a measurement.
{"formula": "MnSn3(PO4)4", "space_group": "Pm", "property": "effective masses", "method": {"name": "r²SCAN+U without spin–orbit coupling or phonons, as the bare bands' conductivity masses, averaged over each edge's carriers at 300 K", "program": "The DFT code and BoltzTraP2 26.3.1", "known_error": "We have no test on magnets, whose masses depend strongly on the functional and the U."}, "notes": ["A carrier's mass is the harmonic mean over directions.", "The distance to the next band is the least at one k-point, among the states within 0.1 eV of the edge.", "The moments are held in their order, which a real crystal may have lost at 300 K. Another order, even of nearly the same energy, can halve or double a heavy mass.", "Values are capped at 50 mₑ. A heavier mass is only rough, and the interpolation's noise can make it far too light.", "These masses can depend strongly on the U, and with the same U two codes differed by a quarter in one of our tests. Real carriers in such a crystal may hop as small polarons, which are left out.", "The remaining notes are on the crystal's structure and ground state.", "In our tests on oxides of divalent Mn or Ni, the gap in r²SCAN with a U was mostly too narrow, by up to 1.8 eV.", "r²SCAN+U can choose the wrong magnetic order, or give one to a crystal that really has none."], "structure": {"cell": {"a": 5.027, "b": 6.075, "c": 10.253, "beta": 89.97}, "sites": [["Mn", "1a", 0.0213, 0, -0.0004], ["Sn", "1a", 0.3587, 0, 0.4864], ["Sn", "1b", 0.5253, 0.5, 0.0615], ["Sn", "1b", 0.8657, 0.5, 0.5604], ["P", "1a", 0.5523, 0, 0.1876], ["P", "1a", 0.7713, 0, 0.6761], ["P", "1b", 0.0967, 0.5, 0.8861], ["P", "1b", 0.3445, 0.5, 0.3522], ["O", "1a", 0.0462, 0, 0.6095], ["O", "1a", 0.2576, 0, 0.1679], ["O", "1a", 0.6222, 0, 0.3351], ["O", "1a", 0.7992, 0, 0.8209], ["O", "1b", 0.1446, 0.5, 0.7433], ["O", "1b", 0.2606, 0.5, 0.208], ["O", "1b", 0.6413, 0.5, 0.3644], ["O", "1b", 0.7955, 0.5, 0.9175], ["O", "2c", 0.24, 0.3037, 0.9573], ["O", "2c", 0.2113, 0.2967, 0.42], ["O", "2c", 0.5975, 0.192, 0.616], ["O", "2c", 0.6952, 0.2004, 0.1195]], "relaxed_in": "r²SCAN+U (U = 1.7 eV on Mn)", "starting_structure": "a calculated one from the Alexandria database"}, "values": {"electron_mass_mₑ": 0.93, "electron_masses_by_direction_mₑ": {"along b": 0.49, "at 25° from the normal to the bc plane": 1.6, "along [101]": 1.9}, "electron_density_of_states_mass_mₑ": 1.1, "effective_density_of_conduction_states_at_300_K_per_cm3": 2.7e+19, "distance_to_the_next_conduction_band_of_its_spin_eV": 0.81, "hole_mass_mₑ": 1.9, "hole_masses_by_direction_mₑ": {"along b": 0.74, "at 2° from a": 4.8, "at 2° from the normal to the ab plane": "over 50"}, "hole_density_of_states_mass_mₑ": 3.4, "effective_density_of_valence_states_at_300_K_per_cm3": 1.6e+20, "distance_to_the_next_valence_band_of_its_spin_eV": 0.52}, "ground_state": {"method": "r²SCAN+U", "program": "dft", "energy_above_hull_meV_per_atom": 100, "magnetic_order": "antiferromagnetic"}, "notes_on_the_results": {"notes": ["Holes: 0.74 mₑ along b, 4.82 at 2° from a and 89 at 2° from the normal to the ab plane, with a harmonic mean of 1.91. Their density-of-states mass, with all bands and valleys, is 3.37 mₑ. At the edge's own wavevector, the next band of its spin lies 0.74 eV lower. Among the states within 0.1 eV of the edge, that vertical distance falls to about 0.52 eV.", "The magnetic cell is twice as large as the crystal's primitive cell. That folds the bands, so the next band can be the same one, brought from another wavevector."]}, "run_times": {"this_property": ["r²SCAN+U single point with band energies, 5 runs (48 atoms, 60 k-points, spin-polarised): from 62 s (bands at 32 k-points) to 11 min (bands at 320 k-points) on 16 vCPUs (AMD EPYC), summing to 31 min.", "BoltzTraP2, band interpolation and Boltzmann transport (48 atoms, 6 bands, 470 irreducible k-points): 4 s on 4 vCPUs (AMD EPYC).", "Together these used 8.2 vCPU-hours."]}}